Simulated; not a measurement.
{"material": "amorphous Si₉₀Al₁₀ oxynitride with 90% N", "nominal_atomic_percent": {"Al": 4.26, "N": 51.62, "O": 5.74, "Si": 38.38}, "how_its_cells_were_made": "The learned potential PET-MAD-S 1.6 cooled 6 melts of about 101 atoms (starting temperature 3700 to 4300 K) at 81 to 94 K/ps, with its pressure corrected to DFT's, to 45% of their starting temperature, and then to 300 K in a few ps. VASP, in r²SCAN+rVV10 without spin, then relaxed each glass's atoms and volume at 0 K. Springs kept the hot anions from pairing. So fast a quench leaves more disorder than a real glass has, and the composition may really crystallise or unmix.", "cells": 6, "density": {"method": "The volume that VASP's r²SCAN+rVV10 gave after the learned potential's quench.", "known_error": "It was 4% from the measured density (root mean square) in 45 oxide glasses and dense films.", "g_per_cm3": 3.01}, "thermal_conductivity": {"method": "Calculated by the harmonic theory of Allen and Feldman, in r²SCAN+rVV10 without spin, by our plane-wave PAW DFT code. That relaxed each cell's atoms again at its volume, to 0.003 eV/Å, and found its force constants by perturbation theory, at 500 eV and Γ. They were interpolated to 4×4×4 wavevectors, with the long-ranged forces of the Born charges. A mode's diffusivity sums its couplings to the others by the heat flux, and we gave that sum's delta function a Gaussian's standard deviation of 1.8 to 1.9 meV, which is four spacings of the lower half of the modes. The modes have Bose–Einstein statistics, and the structure is frozen at every temperature. Anharmonicity, the long free paths of sound waves, any electrons' heat and a film's interfaces are left out.", "known_error": "It usually reads low, and it failed its check on films. For about 55 bulk oxide glasses at room temperature, it gave a median 0.8 of the measured value, and 0.65 to 1.1 for eight in ten. About a quarter of those were measured as diffusivities, which we multiplied by our own heat capacities. For 19 oxide and nitride films the median was 0.8 too, but that range was 0.5 to 1.6, and it predicted the changes between one laboratory's films no better than assuming none. In–Zn and In–Ga–Zn oxides read 0.45 to 0.75, and no oxide of Hf or Zr could be checked. Other temperatures are nearly unchecked, and the cold values can be much lower still, as Si₃N₄'s was at 100 K.", "numerical_tests": "In tests on three to fourteen oxide cells each, other k-points, a higher cutoff or HSE06 moved the value at 300 K by under 2%. Twice the atoms moved Al₂O₃'s by 2%, and SiO₂'s by −1 ± 8%. VASP's force constants, with our own sum, agreed within 3% in two cells.", "cautions": ["Some of these results are doubtful; see the notes after them."], "at_300_k_w_per_m_k": 1.41, "its_standard_error_over_the_cells": 0.01, "by_cell_at_300_k_w_per_m_k": {"1": 1.39, "2": 1.46, "3": 1.43, "4": 1.41, "5": 1.4, "6": 1.4}, "thermal_diffusivity_at_300_k_mm2_per_s": 0.679, "by_temperature_w_per_m_k": {"100 K": 0.502, "150 K": 0.824, "200 K": 1.08, "250 K": 1.27, "300 K": 1.41, "400 K": 1.61, "500 K": 1.73, "600 K": 1.81}, "notes_on_the_results": {"cautions": ["In every cell, halving or doubling the Gaussian changes the value at 100 K by 15 to 22%."]}}, "minimum_thermal_conductivity": {"method": "Cahill and Pohl's formula, for comparison, with the speeds of sound from Voigt's averages of VASP's r²SCAN+rVV10 elastic constants. For those a learned potential proposed how the ions follow a strain.", "known_error": "For about 75 oxides and nitrides, the value at 300 K was a median 1.0 times the measured one, and 0.7 to 1.6 for eight in ten. Such cells' Young's moduli average about a fifth under the measured ones, so the speeds are probably a tenth low.", "longitudinal_and_transverse_speeds_km_per_s": [9.73, 5.61], "at_300_k_w_per_m_k": 1.6, "at_high_temperature_w_per_m_k": 2.3}, "thermodynamics": {"method": "Our harmonic sums over the same r²SCAN+rVV10 modes of our DFT code, at constant volume.", "known_error": "They weren't checked against measurements. They leave out anharmonicity, expansion, the glass transition and the configurational entropy.", "heat_capacity_j_per_g_k": {"100 K": 0.163, "150 K": 0.315, "200 K": 0.459, "250 K": 0.585, "300 K": 0.692, "400 K": 0.853, "500 K": 0.959, "600 K": 1.03}, "vibrational_entropy_at_300_k_j_per_k_and_mole_of_atoms": 10.2, "zero_point_energy_mev_per_atom": 110.0}, "vibrations": {"method": "Our sums over the same harmonic r²SCAN+rVV10 modes and Allen–Feldman diffusivities of our DFT code, with the cells pooled. A participation ratio is 1 where all atoms share a mode's energy equally.", "known_error": "They weren't checked against measurements. In four cells of various glasses, VASP's wavenumbers agreed within about 5 cm⁻¹ (root mean square). So small a cell describes the lowest band poorly, and overstates a localised mode's participation ratio.", "columns": ["per cent of the modes", "their mean diffusivity in mm²/s", "per cent of the conductivity at 300 K", "their mean participation ratio at Γ", "per cent of the infrared intensity at Γ, by the Born charges of every cell"], "by_wavenumber_per_cm": {"0 to 100": [0.9, 3.108, 7.0, 0.17, 0.1], "100 to 200": [6.8, 1.083, 18.7, 0.45, 0.5], "200 to 300": [11.7, 0.805, 22.1, 0.48, 1.3], "300 to 400": [13.5, 0.738, 20.9, 0.49, 2.9], "400 to 500": [12.0, 0.605, 13.3, 0.47, 6.4], "500 to 600": [9.0, 0.526, 7.3, 0.44, 6.3], "600 to 700": [9.5, 0.398, 4.8, 0.38, 7.9], "700 to 800": [8.6, 0.226, 1.9, 0.29, 16.3], "800 to 900": [9.3, 0.248, 1.8, 0.25, 25.3], "900 to 1000": [7.6, 0.254, 1.1, 0.21, 17.2], "1000 to 1100": [6.1, 0.258, 0.7, 0.17, 9.1], "1100 to 1200": [4.1, 0.218, 0.3, 0.09, 5.3], "1200 to 1300": [0.7, 0.05, 0.0, 0.03, 0.7], "1300 to 1400": [0.1, 0.023, 0.0, 0.02, 0.3], "1400 to 1500": [0.1, 0.014, 0.0, 0.02, 0.2]}}, "dielectric_response": {"method": "Perturbation theory in r²SCAN+rVV10 by our DFT code, on a shifted 2×2×2 mesh, with the ions' part from the harmonic modes at Γ. One soft mode can dominate that part in a cell, so these are medians over every cell.", "known_error": "These weren't themselves checked against measurements. In 356 oxide cells both constants were a median 2% above those of a method in VASP, whose static constant erred by about 25% against measured oxides. That one was 1.6 to 1.8 times too high for five of nine films with much La or Zr, and only 0.4 to 0.6 of the four highest measured constants, those of Nb₂O₅, SrTa₂O₆, LaLuO₃ and a bismuth borate.", "electronic_dielectric_constant": 3.99, "static_dielectric_constant": 8.54, "mean_born_charges_e": {"Al": 2.86, "N": -2.43, "O": -2.09, "Si": 3.26}}, "run_times": ["r²SCAN+rVV10 relaxation, perturbation theory with a field and Allen–Feldman sums in our DFT code, 6 runs (98 to 103 atoms): 242 to 439 s each on 16 vCPUs (AMD EPYC)."]}